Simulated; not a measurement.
{"property": "XPS core-level shifts at a defect", "host": "diamond", "formula": "C", "space_group": "Fd-3m", "defect": "Ru on a site of C", "symbol": "Ru_C(0)", "charge": 0, "series": ["Core-level shifts of the host's atoms around a guest on a site of C in diamond"], "method": "Every value is calculated by DFT, and not measured, in the plane-wave PAW program VASP 6.6.1. The cell has 216 sites, on a lattice from r²SCAN in our DFT code, with one mean-value k-point, a cutoff of 410 eV and the PAW files C and Ru_pv. The start is the lowest state of this charge in an earlier search of many sites, shapes and spins, in r²SCAN and HSE06. Its relaxation is in the meta-GGA r²SCAN, as a closed shell. That state's bonds, charges and core levels are used to choose at most three atoms, within 5.5 Å of the defect. On that structure, r²SCAN, the screened hybrid HSE06 and the GGA PBEsol give each one's binding energy as the difference of two total energies (ΔSCF), without and with a whole core hole. Its electron leaves the cell, the valence electrons relax, and the atoms and the other core electrons are held. The hole has no spin, and there is no spin–orbit coupling. Such an energy holds a constant of the PAW file, so only its shift is given, from a reference in the same supercell. Our own code aligns each cell with the perfect one by its far atoms' core levels, and takes out the potential of a charged defect's images, as Kumagai and Oba's point charges (Phys. Rev. B 89, 195205) in the crystal's calculated static permittivity. The warm-ups start from neutral atoms' density, which in a charged cell draws a harmless warning from VASP's mixer (BRMIX).", "definitions": "A positive shift is to a higher binding energy. It's that between two peaks of one sample, with one Fermi level, in the limit of few defects. A defect that moves the Fermi level also moves all the peaks together, which isn't counted. A charged defect's own potential is counted, with no screening by free carriers or by a nearby defect of the other sign. The initial-state part is from the Kohn–Sham core level in the ground state, and the screening part is the rest, which is negative where the electrons screen the hole better than at the reference. The final state is the one that an SCF with a closed shell reached, and there are no satellites, widths or intensities. Few atoms lie beside a dilute defect, so a shift doesn't show that its peak could be seen. A small v is a vacancy.", "lab_check": "This method missed its lab check, whose mark was a mean miss of 25%. On 36 shifts of a host's atom with one or two known bonds changed, r²SCAN's mean miss was 0.63 eV, or 56% of the measured shifts' mean size (59% in HSE06 and 52% in PBEsol). Of the 34 that were measured at 0.3 eV or more, it gave 33 the right sign and 1 almost no shift, but it gave the smaller shift of Si–H in silicon the wrong sign. All are lines of O, C, Si, Ge or As, so no metal's line was checked, and none was measured at a lone defect in a bulk crystal. They are of the same bond at a surface, at an interface or in a film, where its strain, screening and charge differ. Our shift was too large in 13 of the 14 where our defect was charged (mostly O–H), and too small in 15 of the 22 where it was neutral. On 6 shifts between two forms of a guest, mostly in heavily doped or implanted samples, r²SCAN's mean miss was 2.55 eV (89%), with every sign right. Most of that miss is from two shifts in SiO₂ between forms of opposite charge, which it made about 2.5 times too large.", "known_error": "In our tests in r²SCAN, a cell about twice as large moved 35 shifts at 16 charged defects by a mean 0.02 eV (1.5% of their mean size) and at most 0.08, and 12 shifts at 6 neutral ones by a mean 0.04 eV (6%) and at most 0.15, at a deep defect in silicon. A cutoff of 600 eV with harder PAW files for the light elements moved 20 shifts by a mean 0.01 eV (0.7%). Like atoms' core levels in the perfect cells differ by up to 0.04 eV, and mostly by under 0.01, so a shift of under 0.1 eV means little. Searching 47 defects again, with three times the random moves, found a state that was over 0.1 eV lower at 5 of their 154 stable charges (3%), all in oxides.", "notes": ["A list of an atom's neighbours stops at twelve or fourteen, and may skip mere contacts, so more atoms can lie within its range of lengths.", "Ru's own line isn't given, as this defect is the reference for Ru's other forms in this crystal.", "With one k-point, atoms that should be alike beside a deep defect in silicon can differ in their places and shifts, and the most shifted of them is the one given. This host has shown the same error."], "lines": [{"line": "C 1s", "atom": "C5", "which": "the C whose bonds the defect changes most, or one of several such, which is on or near a site of its own, 1.8 Å from the nearest part of the defect", "neighbours_in_r²SCAN": "3 C at 1.51 Å and 1 Ru at 1.81 Å", "against": "the line of C in the perfect crystal", "shift_eV": {"r²SCAN": -1.25, "HSE06": -1.31, "PBEsol": -1.17}, "agreement_between_methods": "The three methods agree on the sign. They span 0.14 eV, or 11% of their mean size.", "parts_in_r²SCAN_eV": {"initial_state": -0.96, "screening": -0.29}, "alignment_and_images_included_in_r²SCAN_eV": 0.12, "reference_sites_in_r²SCAN": [{"neighbours": "4 C at 1.54 Å"}], "shift_in_r²SCAN_in_a_cell_of_512_sites_eV": -1.24}], "structure_in_r²SCAN": {"shape": "One Ru lies on a 4-fold site of C, with 12 C at 1.81 to 2.58 Å.", "largest_force_eV_per_Å": 0.02, "nearest_and_most_shifted_atoms": {"columns": "atom, x, y and z (Å from the defect's middle), and initial-state shift (eV; C 1s) from its own site in the perfect crystal, or for one of the defect's own atoms from its reference", "rows": ["Ru1 0.000 0.000 0.000 –", "C2 -1.046 1.045 -1.047 -0.93", "C3 1.048 1.046 1.046 -0.93", "C4 -1.046 -1.048 1.046 -0.94", "C5 1.047 -1.047 -1.047 -0.96", "C6 1.824 1.822 0.016 -0.02", "C7 -0.017 1.822 -1.824 -0.02", "C8 0.018 1.823 1.823 -0.02", "C9 -1.823 1.823 -0.019 -0.02", "C10 1.824 0.016 1.823 -0.02", "C11 -1.822 0.016 -1.824 -0.02", "C12 -1.823 -0.019 1.823 -0.02", "C13 -1.822 -1.824 0.016 -0.02", "C14 -0.016 -1.824 1.823 -0.02", "C15 1.825 -0.020 -1.824 -0.03", "C16 1.825 -1.825 -0.019 -0.03", "C17 -0.888 2.680 0.888 +0.11", "C18 -2.680 0.887 0.888 +0.11", "C19 -0.888 0.887 2.681 +0.11", "C20 0.889 2.680 -0.889 +0.10"]}, "primitive_cell_Å": ["0.0000 1.7799 -1.7799", "-1.7799 -1.7799 0.0000", "0.0000 1.7799 1.7799"], "supercell_matrix": [[-3, 0, 3], [-3, 0, -3], [-3, -6, -3]], "nearest_image_Å": 10.7}, "run_times": ["r²SCAN relaxation in VASP, with core levels and a triplet's single point (216 atoms): 292 s on 16 vCPUs (AMD EPYC).", "r²SCAN relaxation of the perfect cell in VASP, with core levels and Bader charges (216 atoms): 156 s on 16 vCPUs (AMD EPYC).", "r²SCAN single point in VASP, and its Bader charges in critic2 (216 atoms): 141 s on 16 vCPUs (AMD EPYC).", "r²SCAN single points without a core hole and with each, in VASP, from a semilocal warm-up, 2 runs (216 atoms): 201 to 247 s each on 16 vCPUs (AMD EPYC).", "HSE06 single point without a core hole, in VASP, from a semilocal warm-up, 2 runs (216 atoms): 385 to 591 s each on 16 vCPUs (AMD EPYC).", "HSE06 single point with a core hole, in VASP, from a semilocal warm-up, 2 runs (216 atoms): 319 to 366 s each on 16 vCPUs (AMD EPYC, Intel Xeon).", "PBEsol single points without a core hole and with each, in VASP, from a semilocal warm-up, 2 runs (216 atoms): 124 to 156 s each on 16 vCPUs (AMD EPYC, Intel Xeon).", "PBEsol single point without a core hole, in VASP, from a semilocal warm-up (216 atoms): 80 s on 16 vCPUs (AMD EPYC).", "r²SCAN relaxation in VASP, with core levels and a triplet's single point (512 atoms): 1,780 s on 32 vCPUs (AMD EPYC).", "r²SCAN relaxation of the perfect cell in VASP, with core levels (512 atoms): 433 s on 32 vCPUs (AMD EPYC).", "r²SCAN single points without a core hole and with each, in VASP, from a semilocal warm-up, 2 runs (512 atoms): 560 to 767 s each on 32 vCPUs (AMD EPYC, Intel Xeon)."]}